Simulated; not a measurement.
{"kind": "a ferroelectric domain wall's energy and its barrier to moving", "material": "SiC", "phase": "wurtzite (P6₃mc), whose non-polar parent has flat hexagonal layers. That phase is assumed, and needn't be the stable one, nor switch in practice", "condition": "a bulk crystal strained across its polar axis, by −2% in both directions, with c relaxed, as in a film", "wall": "180° wall on (10-10), the zigzag inversion boundary IDB*", "method": "Plane-wave PAW DFT at 0 K, with no applied field and no zero-point energy, in our DFT code, whose builds are named with the runs below. The main method is r²SCAN+rVV10, on whose forces the structures were relaxed. The periodic cell has 36 sites and two walls, and is 23 Å long. Its first two vectors are the single domain's, and its third was free, under that domain's own stress, so that the energies are enthalpies. The two domains were joined at a plane and relaxed, from 3 starts. The learned potential PET-MAD then relaxed 15 shaken or shifted copies of one wall, and found no other low form that passed our tests. The step is a climbing elastic band of 7 images, on which one wall moves by 2.61 Å to its next like place, everywhere at once. PET-MAD relaxed 4 starting paths, and DFT 2 of them, with steps that the potential proposed. All that was done again in r²SCAN and PBEsol, each from its own relaxed crystal. The values in LDA and HSE06 are single points on the main method's structures, stretched to each one's own lattice, which tend to agree better than separate relaxations would. Our DFT code's energies are on a 4×6×1 k-mesh through Γ, where the relaxations had it shifted, at a cutoff of 390 eV. Its search for lower electronic states was on for each of those points, which were closed shells, without spin. A real wall moves far more easily, by small nuclei and with the help of heat.", "numerical_checks": "In a few early wurtzites and PbTiO₃, VASP's wall energies and barriers on the same structures lay within 3% of these. In 19 walls a search three times as wide changed no energy by over 0.1%, and lowered no barrier by over 3.4 mJ/m² (7%). In short cells of 17 wurtzites and PbTiO₃ the RPA's wall energies lay 3 to 14% over r²SCAN's, and its barriers within 9%. In AgI, CuI and CuBr its energies were 25 to 290% higher, and its barriers up to 41%. In nine fluorites its energies lay within 3%, but for the Pbca wall's, which were about 10 mJ/m² (35 to 71%) lower, and its barriers were up to 54% higher. In longer cells GaN's values moved by under 1%, and the energy and barrier of PbTiO₃'s 90° wall by 1.5 and 11%.", "series": ["The 180° wall on (10-10), the zigzag inversion boundary IDB*, in bulk SiC that is strained across its polar axis, changing the biaxial strain"], "lab_check": "No measured barrier or binding energy was found, nor any directly measured wall energy, so those are unchecked. The main method met five of six marks on walls' structure and gap, which were set beforehand. At GaN's (10-10) wall one domain's Ga layers lie 7.5 pm along c from the other's N layers, against a measured 8 ± 1 (7% less), and the wall expands by 4.7 pm, against 0 ± 4, which is the miss (1.7% of the planes' spacing; Labat et al., doi:10.1021/acsnano.5b03857). That plane is lower than (11-20), as is seen. The gap there is unchanged within 0.4%, where luminescence suggests a fall of 0.55% (arXiv:1607.04036). That met its mark only barely, so small changes of a gap shouldn't be trusted. In GaN with 31% Sc, the steps between facing columns are 2% larger for the metals, and 15% smaller for N, than those imaged in a film that its authors modelled at that share (arXiv:2312.08645).", "wall_energy_mJ_per_m2": {"r²SCAN+rVV10": 528.1, "r²SCAN": 510.2, "PBEsol": 527.0, "LDA": 546.9, "HSE06": 532.9}, "barrier_to_one_step_mJ_per_m2": {"r²SCAN+rVV10": 1107.1, "r²SCAN": 1105.2, "PBEsol": 1038.8, "LDA": 1071.9, "HSE06": 1128.6}, "agreement": "The methods agree on the sign of the wall's energy, and span 7% of the largest value. The methods agree on the sign of the barrier, and span 8% of the largest value.", "frame": "The wall lies in the xy plane, with the domain A above it and B below, and a step moves it upwards, so that B grows. From the non-polar parent, A's cations are shifted against its anions towards +x, and B's towards −x, and at a 90° wall both towards +z as well. A row is a line of atoms along x.", "in_r²SCAN+rVV10": {"single_domain": {"lattice_Å": {"a": 3.011, "c": 5.062}, "tensile_stress_GPa": {"a": -13.8, "c": 0.0}, "change_of_polarisation_as_the_wall_passes_by_Berry_phases_µC_per_cm2": 400.5}, "expansion_across_the_wall_pm": 2, "offset_of_A's_cation_lattice_from_B's_along_x_and_y_pm": [76, 0], "rows_across_the_wall": {"columns": "element, height above the wall (Å), shift along x (Å) from the middle of its three anions in the basal plane and the two along c", "rows": ["Si -4.3 -0.641", "Si -3.5 -0.647", "Si -1.7 -0.651", "Si -0.9 -0.541", "Si 0.9 0.541", "Si 1.7 0.651", "Si 3.5 0.647", "Si 4.3 0.640", "Si 6.1 0.643"]}, "bonds_and_charges": {"about": "An ion's neighbours are the counter-ions within 1.27 times the mean of its three shortest bonds.", "in_a_domain": {"Si": {"ions_by_number_of_neighbours": {"4": 2}, "shortest_mean_longest_bond_Å": [1.853, 1.862, 1.889], "least_and_most_Bader_charge": [2.93, 2.93]}, "C": {"least_and_most_Bader_charge": [-2.93, -2.93]}}, "within_2.9_Å_of_the_wall": {"Si": {"ions_by_number_of_neighbours": {"4": 4}, "shortest_mean_longest_bond_Å": [1.832, 1.852, 1.892], "least_and_most_Bader_charge": [2.94, 2.96]}, "C": {"least_and_most_Bader_charge": [-2.95, -2.95]}}, "the_same_at_the_top_of_the_step": {"Si": {"ions_by_number_of_neighbours": {"3": 1, "4": 4}, "shortest_mean_longest_bond_Å": [1.793, 1.841, 1.929], "least_and_most_Bader_charge": [2.83, 2.98]}, "C": {"least_and_most_Bader_charge": [-3.0, -2.82]}}}, "step": {"wall's_area_in_the_cell_Å2": 15.2, "images'_energies_meV": [0, 131, 706, 1058, 760, 1059, 688, 141, 0], "share_of_the_step's_dipole_by_formal_charges": [0.0, 0.05, 0.17, 0.3, 0.53, 0.7, 0.84, 0.95, 1.0], "furthest_move": "Si, by 0.75 Å", "order": "The cell's 2 moving rows go one after another."}}, "in_r²SCAN": {"lattice_Å": {"a": 3.014, "c": 5.066}, "tensile_stress_GPa": {"a": -13.7, "c": 0.0}, "change_of_polarisation_as_the_wall_passes_by_Berry_phases_µC_per_cm2": 399.5}, "in_PBEsol": {"lattice_Å": {"a": 3.014, "c": 5.07}, "tensile_stress_GPa": {"a": -13.0, "c": 0.0}, "change_of_polarisation_as_the_wall_passes_by_Berry_phases_µC_per_cm2": 400.1}, "band_edges": {"about": "On the k-mesh, with the potentials lined up in the middles of the domains.", "r²SCAN+rVV10": {"gap_of_a_single_domain_eV": 2.426, "gap_of_the_cell_with_walls_eV": 2.527, "shifts_of_its_valence_and_conduction_edges_eV": [-0.03, 0.07]}, "HSE06": {"gap_of_a_single_domain_eV": 2.973, "gap_of_the_cell_with_walls_eV": 3.071, "shifts_of_its_valence_and_conduction_edges_eV": [-0.02, 0.08]}}, "structure_in_r²SCAN+rVV10": {"about": "The atoms within 5.5 Å of the plane where the domains were joined, in Å.", "cell": [[5.062, 0.0, 0.0], [0.0, 3.011, 0.0], [0.0, 1.505, 23.513]], "atoms": ["Si -0.385 1.506 -4.350", "C 2.788 1.506 -4.352", "Si 2.143 0.000 -3.487", "C 0.255 0.000 -3.482", "Si -0.390 0.000 -1.738", "C 2.801 0.000 -1.746", "Si 2.146 1.506 -0.919", "C 0.254 1.506 -0.915", "Si 0.369 1.506 0.928", "C 2.261 1.506 0.925", "Si 2.906 3.011 1.747", "C -0.286 3.011 1.756", "Si 0.372 3.011 3.497", "C 2.260 3.011 3.491", "Si 2.900 1.506 4.360", "C -0.273 1.506 4.362"]}, "run_times": ["r²SCAN+rVV10 relaxation of the unit cell in our DFT code, with starts or steps proposed by the learned potential PET-MAD, and its Berry phases, 2 runs (4 atoms): 21 to 36 s each on 8 vCPUs (AMD EPYC).", "r²SCAN+rVV10 relaxations and elastic bands of a clean wall in our DFT code, with starts or steps proposed by the learned potential PET-MAD (36 atoms): 288 s on 16 vCPUs (AMD EPYC).", "r²SCAN+rVV10 single points in our DFT code, with a search for lower electronic states (36 atoms): 28 s on 16 vCPUs (AMD EPYC).", "LDA relaxation of the unit cell in our DFT code, with starts or steps proposed by the learned potential PET-MAD, and its Berry phases, 2 runs (4 atoms): 16 to 31 s each on 8 vCPUs (AMD EPYC).", "LDA single points in our DFT code, with a search for lower electronic states (36 atoms): 9 s on 16 vCPUs (AMD EPYC).", "HSE06 relaxation of the unit cell in our DFT code, with starts or steps proposed by the learned potential PET-MAD, 2 runs (4 atoms): 16 to 27 s each on 8 vCPUs (AMD EPYC).", "HSE06 single points in our DFT code, with a search for lower electronic states (36 atoms): 13 s on one H200.", "r²SCAN relaxation of the unit cell in our DFT code, with starts or steps proposed by the learned potential PET-MAD, and its Berry phases, 2 runs (4 atoms): 21 to 35 s each on 8 vCPUs (AMD EPYC).", "r²SCAN relaxations and elastic bands of a clean wall in our DFT code, with starts or steps proposed by the learned potential PET-MAD (36 atoms): 318 s on 16 vCPUs (AMD EPYC).", "r²SCAN single points in our DFT code, with a search for lower electronic states (36 atoms): 10 s on 16 vCPUs (AMD EPYC).", "PBEsol relaxation of the unit cell in our DFT code, with starts or steps proposed by the learned potential PET-MAD, and its Berry phases, 2 runs (4 atoms): 19 to 29 s each on 8 vCPUs (AMD EPYC).", "PBEsol relaxations and elastic bands of a clean wall in our DFT code, with starts or steps proposed by the learned potential PET-MAD (36 atoms): 132 s on 16 vCPUs (AMD EPYC).", "PBEsol single points in our DFT code, with a search for lower electronic states (36 atoms): 11 s on 16 vCPUs (AMD EPYC)."]}